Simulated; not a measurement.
{"formula": "KMnOsO6", "space_group": "P312", "property": "magnetic ground state among collinear orders", "method": {"name": "r²SCAN", "program": "dft", "known_error": "On insulators without a U in our tests, it told rightly whether a magnet has a net moment or is an antiferromagnet in 124 of 135, missed measured ordered moments by 0.4 μB on average, and gave an order to 9 of 22 that really have none. Its competing phases and elements may have used any of our builds. Put on one zero, their energies agreed within 0.13 meV per atom in nine of ten, but about one magnetic run in fifty ended in another state."}, "notes": ["The moments are spins alone, and a site's is that within a sphere whose radius is about 0.4 of its atom's shortest bond. That holds only a third to three quarters of a 4d or 5d ion's spin.", "The values with spin–orbit coupling rest on a further run, with no atom moved and the spins started along c. All the others leave it out.", "With spin–orbit coupling a gap in r²SCAN is usually too narrow, so it needn't be nearer the real one than the gap without.", "The magnetic orders were compared without spin–orbit coupling, which is strong on Os, and can change which is lowest."], "caution": "Some of these results are doubtful; see the notes after them.", "structure": {"cell": {"a": 5.065, "c": 5.887}, "sites": [["K", "1a", 0, 0, 0], ["Mn", "1d", "1/3", "2/3", 0.5], ["Os", "1f", "2/3", "1/3", 0.5], ["O", "6l", 0.3954, 0, 0.6794]], "relaxed_in": "r²SCAN", "starting_structure": "a calculated one from the Alexandria database"}, "values": {"magnetic_order": "antiferromagnetic", "kind_of_order_is_decided_in_this_method": true, "net_moment_μB_per_formula_unit": 0.0, "site_moments_μB": {"Mn": [2.42, -2.42], "Os": [0.42, -0.42], "O": [0.09, -0.09, 0.02, -0.02]}, "with_spin_orbit": {"sizes_of_spin_moments_μB": {"Mn": 2.42, "Os": 0.4}}, "without_it_on_the_same_k_points": {"sizes_of_spin_moments_μB": {"Mn": 2.42, "Os": 0.42}}, "list_of_orders": [{"order": "the ground state's order (spins opposed in 1/3 of the Mn–Os pairs at 2.92 Å, 2/3 at 5.84 Å and half of the Mn–Mn pairs at 5.90 Å)", "energy_meV_per_magnetic_atom": -9.0}, {"order": "spins opposed in 1/3 of the Mn–Os pairs at 2.92 Å, all at 5.84 Å and all of the Mn–Mn pairs at 5.90 Å", "energy_meV_per_magnetic_atom": -8.6}, {"order": "spins opposed in 1/3 of the Mn–Os pairs at 2.92 Å, all at 5.84 Å and none of the Mn–Mn pairs at 5.90 Å", "energy_meV_per_magnetic_atom": -8.0}, {"order": "parallel spins", "energy_meV_per_magnetic_atom": 0}, {"order": "spins opposed in all of the Mn–Os pairs at 2.92 Å, all at 5.84 Å and all of the Mn–Mn pairs at 5.90 Å", "energy_meV_per_magnetic_atom": 16.7}, {"order": "Mn opposed to Os (spins opposed in all of the Mn–Os pairs at 2.92 Å, all at 5.84 Å and none of the Mn–Mn pairs at 5.90 Å)", "energy_meV_per_magnetic_atom": 16.9}]}, "ground_state": {"method": "r²SCAN", "program": "dft", "energy_above_hull_meV_per_atom": 70}, "notes_on_the_results": {"notes": ["By their coarse meshes of k-points, the list's energies can be several meV off.", "Spins are opposed in 1/3 of the Mn–Os pairs at 2.92 Å.", "This is the lowest state found from 15 collinear starts. The list's distances and energies, per Mn or Os atom, are from rougher runs with fewer k-points, on the structure relaxed from parallel spins. With the two compared states relaxed and with the full k-points, this state lies 14.9 meV per Mn or Os atom below parallel spins. The list leaves out further states, from −2.2 up. In the list, the state at +16.9 is a metal.", "In its magnetic order, a distortion shifts atoms by up to 0.06 Å, which is averaged out in the structure that is given.", "The ground state's band edges weren't searched for again with spin–orbit coupling, so its gap with that may be too wide.", "Without a U, the gap in r²SCAN of a compound with moments on an open d shell can be several times too narrow."]}}